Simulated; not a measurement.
{"material": "amorphous Si₀.₆Dy₀.₄O₁.₅₄N₀.₁₇ on GaN", "family": "amorphous insulators on GaN and silicon carbide", "design": {"channel": "GaN", "host": "Si", "guest": "Dy", "share": 0.4, "nitrogen": 0.1}, "what": "one periodic stack of amorphous Si₀.₆Dy₀.₄O₁.₅₄N₀.₁₇ and GaN(0001), with two interfaces", "formula": "Dy17Ga120H18N129O73Si26", "method": "Quenched from the melt with the learned potential PET-MAD, and partly relaxed in r²SCAN (our DFT code) with the channel's inner planes held. The barriers use this stack's line-up, HSE06 edges for the channel, and dielectric-dependent PBE0 edges for the vibrating glass. The channel is two mirrored halves, whose backs are capped with hydrogen and face each other across a gap.", "check_against_measurements": {"summary": "Barriers for holes were compared with 18 photoemission values from three groups, mostly of simple oxides on GaN. A change of insulator within one group's values was 0.63 eV off, against 1.03 eV for predicting no change, but among the metal oxides alone it was hardly better than predicting no change. Barriers for electrons failed the same check (1.6 eV off, no better than no change), and oxynitrides, the interface's own dipole and the other properties are unchecked.", "properties": {"barrier for holes": {"bar": "missed, with an error in a change of 0.63 eV, where 0.5 was allowed and predicting no change gives 1.03", "least_change_taken_as_resolved": "0.65 eV"}}, "failed": {"barrier for electrons": "an error in a change of 1.63 eV, against a bar of 0.50 and 1.60 for predicting no change"}}, "known_limit": "Against 12 measured cases on GaN and SiC, ten of this method's conduction edges were within about 0.8 eV, as often high as low. MgO's was about 3 eV too low, and that of an oxide of Al and Ti 1.5 eV too high. So a change in the barrier for electrons between insulators was no better than predicting none. Where our DFT code holds a lanthanide's 4f shell in the core, it uses pslibrary's PAW files with an added f projector. That projector was set by agreement with VASP, so a repeat in VASP isn't wholly independent.", "caveats": ["The learned potential treated Dy as Y. DFT has Dy with its 4f shell in the core, so the edges leave out any 4f levels.", "By our own rule, a cell is partly crystallised if its cations' strongest Bragg peak is over half a perfect crystal's. Glassy ones have 0.15 to 0.4 of it, and some lie between.", "The hybrid's gaps of these glasses can miss those of real films by about 2 eV either way. Silica's is 9.9 eV against a measured 8.9 (Afanas'ev and Stesmans, 2000), and MgO's barriers on GaN are 2.3 eV for holes and 0.1 for electrons, against a measured 1.2 and 2.8 (Supardan and colleagues, 2019)."], "against_photoemission": "This very pair wasn't compared. In the check's SiO₂ on GaN, the barrier for holes is within 0.1 eV of the median of 2 series of measurements (whose values span 1.2 eV). Nitrogen moves the valence edge, and this design may miss by another amount.", "quench_ps": 13.8, "partly_crystallised": false, "strongest_bragg_peak_of_the_cations": 0.219, "barriers_ev": {"electrons": 2.946, "holes": 0.624}, "r2scan_gap_at_one_k_point_ev": 1.53, "largest_force_left_ev_angstrom": 0.152, "structure_from_learned_potential": {"lattice_angstrom": [[9.567, 5.524, 0.0], [-9.567, 5.524, 0.0], [0.0, 0.0, 46.276]], "sites_fractional": [["Ga", 0.0014, 0.4867, 0.6054], ["Ga", 0.1706, 0.8321, 0.6068], ["Ga", 1.0, 0.9944, 0.602], ["Ga", 0.1665, 0.3251, 0.6046], ["Ga", 0.3317, 0.6588, 0.6058], ["Ga", 0.3322, 0.1635, 0.606], ["Ga", 0.5029, 0.4951, 0.6043], ["Ga", 0.6705, 0.8219, 0.6079], ["Ga", 0.5034, 0.0005, 0.6025], ["Ga", 0.6696, 0.337, 0.6143], ["Ga", 0.8467, 0.6622, 0.608], ["Ga", 0.8287, 0.1576, 0.6031], ["N", 0.1646, 0.6609, 0.593], ["N", 0.3339, 0.9984, 0.5913], ["N", 0.1666, 0.163, 0.5906], ["N", 0.332, 0.4917, 0.5919], ["N", 0.5035, 0.8271, 0.5938], ["N", 0.5042, 0.3273, 0.594], ["N", 0.6761, 0.6615, 0.5925], ["N", 0.8287, 0.9897, 0.5918], ["N", 0.6691, 0.1724, 0.5927], ["N", 0.8345, 0.4906, 0.5941], ["N", 0.0051, 0.8296, 0.5915], ["N", 0.0013, 0.3227, 0.5909], ["Ga", 0.166, 0.6663, 0.5505], ["Ga", 0.3323, 0.9998, 0.5497], ["Ga", 0.1674, 0.167, 0.5491], ["Ga", 0.3331, 0.4988, 0.5497], ["Ga", 0.501, 0.832, 0.5505], ["Ga", 0.5018, 0.3318, 0.5512], ["Ga", 0.6689, 0.6667, 0.5505], ["Ga", 0.8318, 0.998, 0.5496], ["Ga", 0.6672, 0.1698, 0.5505], ["Ga", 0.8319, 0.4977, 0.5514], ["Ga", 0.0004, 0.8314, 0.5498], ["Ga", 0.0006, 0.3325, 0.5492], ["N", 0.0, 0.5, 0.5364], ["N", 0.1667, 0.8333, 0.5364], ["N", 0.0, 0.0, 0.5364], ["N", 0.1667, 0.3333, 0.5364], ["N", 0.3333, 0.6667, 0.5364], ["N", 0.3333, 0.1667, 0.5364], ["N", 0.5, 0.5, 0.5364], ["N", 0.6667, 0.8333, 0.5364], ["N", 0.5, 0.0, 0.5364], ["N", 0.6667, 0.3333, 0.5364], ["N", 0.8333, 0.6667, 0.5364], ["N", 0.8333, 0.1667, 0.5364], ["Ga", 0.0, 0.5, 0.4941], ["Ga", 0.1667, 0.8333, 0.4941], ["Ga", 0.0, 0.0, 0.4941], ["Ga", 0.1667, 0.3333, 0.4941], ["Ga", 0.3333, 0.6667, 0.4941], ["Ga", 0.3333, 0.1667, 0.4941], ["Ga", 0.5, 0.5, 0.4941], ["Ga", 0.6667, 0.8333, 0.4941], ["Ga", 0.5, 0.0, 0.4941], ["Ga", 0.6667, 0.3333, 0.4941], ["Ga", 0.8333, 0.6667, 0.4941], ["Ga", 0.8333, 0.1667, 0.4941], ["N", 0.1667, 0.6667, 0.4802], ["N", 0.3333, 1.0, 0.4802], ["N", 0.1667, 0.1667, 0.4802], ["N", 0.3333, 0.5, 0.4802], ["N", 0.5, 0.8333, 0.4802], ["N", 0.5, 0.3333, 0.4802], ["N", 0.6667, 0.6667, 0.4802], ["N", 0.8333, 1.0, 0.4802], ["N", 0.6667, 0.1667, 0.4802], ["N", 0.8333, 0.5, 0.4802], ["N", 0.0, 0.8333, 0.4802], ["N", 1.0, 0.3333, 0.4802], ["Ga", 0.1667, 0.6667, 0.4379], ["Ga", 0.3333, 1.0, 0.4379], ["Ga", 0.1667, 0.1667, 0.4379], ["Ga", 0.3333, 0.5, 0.4379], ["Ga", 0.5, 0.8333, 0.4379], ["Ga", 0.5, 0.3333, 0.4379], ["Ga", 0.6667, 0.6667, 0.4379], ["Ga", 0.8333, 1.0, 0.4379], ["Ga", 0.6667, 0.1667, 0.4379], ["Ga", 0.8333, 0.5, 0.4379], ["Ga", 0.0, 0.8333, 0.4379], ["Ga", 1.0, 0.3333, 0.4379], ["N", 0.0, 0.5, 0.4241], ["N", 0.1667, 0.8333, 0.4241], ["N", 0.0, 0.0, 0.4241], ["N", 0.1667, 0.3333, 0.4241], ["N", 0.3333, 0.6667, 0.4241], ["N", 0.3333, 0.1667, 0.4241], ["N", 0.5, 0.5, 0.4241], ["N", 0.6667, 0.8333, 0.4241], ["N", 0.5, 0.0, 0.4241], ["N", 0.6667, 0.3333, 0.4241], ["N", 0.8333, 0.6667, 0.4241], ["N", 0.8333, 0.1667, 0.4241], ["Ga", 0.0, 0.5, 0.3818], ["Ga", 0.1667, 0.8333, 0.3818], ["Ga", 0.0, 0.0, 0.3818], ["Ga", 0.1667, 0.3333, 0.3818], ["Ga", 0.3333, 0.6667, 0.3818], ["Ga", 0.3333, 0.1667, 0.3818], ["Ga", 0.5, 0.5, 0.3818], ["Ga", 0.6667, 0.8333, 0.3818], ["Ga", 0.5, 0.0, 0.3818], ["Ga", 0.6667, 0.3333, 0.3818], ["Ga", 0.8333, 0.6667, 0.3818], ["Ga", 0.8333, 0.1667, 0.3818], ["N", 0.1667, 0.6667, 0.368], ["N", 0.3333, 1.0, 0.368], ["N", 0.1667, 0.1667, 0.368], ["N", 0.3333, 0.5, 0.368], ["N", 0.5, 0.8333, 0.368], ["N", 0.5, 0.3333, 0.368], ["N", 0.6667, 0.6667, 0.368], ["N", 0.8333, 1.0, 0.368], ["N", 0.6667, 0.1667, 0.368], ["N", 0.8333, 0.5, 0.368], ["N", 0.0, 0.8333, 0.368], ["N", 1.0, 0.3333, 0.368], ["H", 0.3333, 1.0, 0.3459], ["H", 0.1667, 0.1667, 0.3459], ["H", 0.3333, 0.5, 0.3459], ["H", 0.5, 0.8333, 0.3459], ["H", 0.6667, 0.6667, 0.3459], ["H", 0.6667, 0.1667, 0.3459], ["H", 0.8333, 0.5, 0.3459], ["H", 0.0, 0.8333, 0.3459], ["H", 1.0, 0.3333, 0.3459], ["Ga", 0.0095, 0.5039, 0.9975], ["Ga", 0.161, 0.8326, 0.0019], ["Ga", 0.9953, 0.9968, 0.9986], ["Ga", 0.164, 0.3336, 0.0033], ["Ga", 0.3347, 0.6784, 0.0012], ["Ga", 0.3313, 0.1665, 0.0006], ["Ga", 0.4944, 0.4985, 0.9989], ["Ga", 0.6655, 0.8338, 0.0014], ["Ga", 0.5004, 0.0054, 0.9987], ["Ga", 0.67, 0.3371, 0.0022], ["Ga", 0.8298, 0.6636, 0.9994], ["Ga", 0.8281, 0.1662, 0.0016], ["N", 0.1661, 0.6693, 0.0153], ["N", 0.3309, 0.9999, 0.0131], ["N", 0.162, 0.164, 0.0142], ["N", 0.3325, 0.5062, 0.0136], ["N", 0.5021, 0.8413, 0.0146], ["N", 0.501, 0.3358, 0.0134], ["N", 0.6626, 0.662, 0.0133], ["N", 0.833, 0.002, 0.0141], ["N", 0.6649, 0.1698, 0.0152], ["N", 0.8404, 0.5022, 0.013], ["N", 0.9934, 0.831, 0.0139], ["N", 0.9965, 0.3333, 0.0136], ["Ga", 0.1663, 0.6665, 0.0566], ["Ga", 0.3336, 0.9998, 0.0558], ["Ga", 0.1654, 0.1651, 0.0563], ["Ga", 0.3342, 0.5017, 0.0562], ["Ga", 0.5004, 0.835, 0.0563], ["Ga", 0.5002, 0.334, 0.0561], ["Ga", 0.6662, 0.6657, 0.0558], ["Ga", 0.834, 0.0004, 0.0561], ["Ga", 0.6661, 0.1665, 0.0568], ["Ga", 0.8356, 0.501, 0.0557], ["Ga", 0.9989, 0.8331, 0.0561], ["Ga", 0.999, 0.3339, 0.0562], ["N", 0.0, 0.5, 0.07], ["N", 0.1667, 0.8333, 0.07], ["N", 0.0, 0.0, 0.07], ["N", 0.1667, 0.3333, 0.07], ["N", 0.3333, 0.6667, 0.07], ["N", 0.3333, 0.1667, 0.07], ["N", 0.5, 0.5, 0.07], ["N", 0.6667, 0.8333, 0.07], ["N", 0.5, 0.0, 0.07], ["N", 0.6667, 0.3333, 0.07], ["N", 0.8333, 0.6667, 0.07], ["N", 0.8333, 0.1667, 0.07], ["Ga", 0.0, 0.5, 0.1122], ["Ga", 0.1667, 0.8333, 0.1122], ["Ga", 0.0, 0.0, 0.1122], ["Ga", 0.1667, 0.3333, 0.1122], ["Ga", 0.3333, 0.6667, 0.1122], ["Ga", 0.3333, 0.1667, 0.1122], ["Ga", 0.5, 0.5, 0.1122], ["Ga", 0.6667, 0.8333, 0.1122], ["Ga", 0.5, 0.0, 0.1122], ["Ga", 0.6667, 0.3333, 0.1122], ["Ga", 0.8333, 0.6667, 0.1122], ["Ga", 0.8333, 0.1667, 0.1122], ["N", 0.1667, 0.6667, 0.1261], ["N", 0.3333, 1.0, 0.1261], ["N", 0.1667, 0.1667, 0.1261], ["N", 0.3333, 0.5, 0.1261], ["N", 0.5, 0.8333, 0.1261], ["N", 0.5, 0.3333, 0.1261], ["N", 0.6667, 0.6667, 0.1261], ["N", 0.8333, 1.0, 0.1261], ["N", 0.6667, 0.1667, 0.1261], ["N", 0.8333, 0.5, 0.1261], ["N", 0.0, 0.8333, 0.1261], ["N", 1.0, 0.3333, 0.1261], ["Ga", 0.1667, 0.6667, 0.1684], ["Ga", 0.3333, 1.0, 0.1684], ["Ga", 0.1667, 0.1667, 0.1684], ["Ga", 0.3333, 0.5, 0.1684], ["Ga", 0.5, 0.8333, 0.1684], ["Ga", 0.5, 0.3333, 0.1684], ["Ga", 0.6667, 0.6667, 0.1684], ["Ga", 0.8333, 1.0, 0.1684], ["Ga", 0.6667, 0.1667, 0.1684], ["Ga", 0.8333, 0.5, 0.1684], ["Ga", 0.0, 0.8333, 0.1684], ["Ga", 1.0, 0.3333, 0.1684], ["N", 0.0, 0.5, 0.1822], ["N", 0.1667, 0.8333, 0.1822], ["N", 0.0, 0.0, 0.1822], ["N", 0.1667, 0.3333, 0.1822], ["N", 0.3333, 0.6667, 0.1822], ["N", 0.3333, 0.1667, 0.1822], ["N", 0.5, 0.5, 0.1822], ["N", 0.6667, 0.8333, 0.1822], ["N", 0.5, 0.0, 0.1822], ["N", 0.6667, 0.3333, 0.1822], ["N", 0.8333, 0.6667, 0.1822], ["N", 0.8333, 0.1667, 0.1822], ["Ga", 0.0, 0.5, 0.2245], ["Ga", 0.1667, 0.8333, 0.2245], ["Ga", 0.0, 0.0, 0.2245], ["Ga", 0.1667, 0.3333, 0.2245], ["Ga", 0.3333, 0.6667, 0.2245], ["Ga", 0.3333, 0.1667, 0.2245], ["Ga", 0.5, 0.5, 0.2245], ["Ga", 0.6667, 0.8333, 0.2245], ["Ga", 0.5, 0.0, 0.2245], ["Ga", 0.6667, 0.3333, 0.2245], ["Ga", 0.8333, 0.6667, 0.2245], ["Ga", 0.8333, 0.1667, 0.2245], ["N", 0.1667, 0.6667, 0.2383], ["N", 0.3333, 1.0, 0.2383], ["N", 0.1667, 0.1667, 0.2383], ["N", 0.3333, 0.5, 0.2383], ["N", 0.5, 0.8333, 0.2383], ["N", 0.5, 0.3333, 0.2383], ["N", 0.6667, 0.6667, 0.2383], ["N", 0.8333, 1.0, 0.2383], ["N", 0.6667, 0.1667, 0.2383], ["N", 0.8333, 0.5, 0.2383], ["N", 0.0, 0.8333, 0.2383], ["N", 1.0, 0.3333, 0.2383], ["H", 0.3333, 1.0, 0.2604], ["H", 0.1667, 0.1667, 0.2604], ["H", 0.3333, 0.5, 0.2604], ["H", 0.5, 0.8333, 0.2604], ["H", 0.6667, 0.6667, 0.2604], ["H", 0.6667, 0.1667, 0.2604], ["H", 0.8333, 0.5, 0.2604], ["H", 0.0, 0.8333, 0.2604], ["H", 1.0, 0.3333, 0.2604], ["Si", 0.9668, 0.2721, 0.6596], ["N", 0.9101, 0.2676, 0.6929], ["O", 0.7059, 0.3474, 0.9594], ["O", 0.9028, 0.742, 0.7497], ["Si", 0.3653, 0.9392, 0.6621], ["O", 0.606, 0.5916, 0.8727], ["O", 0.7062, 0.0823, 0.8186], ["O", 0.6941, 0.1985, 0.9124], ["O", 0.9647, 0.9617, 0.9598], ["O", 0.1266, 0.9065, 0.8879], ["Si", 0.671, 0.1852, 0.9468], ["Dy", 0.9082, 0.8293, 0.6741], ["N", 0.0734, 0.4379, 0.7841], ["N", 0.0195, 0.3089, 0.9145], ["Si", 0.1932, 0.7001, 0.9479], ["O", 0.8714, 0.7498, 0.8631], ["Dy", 0.284, 0.0158, 0.7262], ["O", 0.0107, 0.9958, 0.6418], ["Si", 0.1452, 0.1244, 0.6595], ["O", 0.3479, 0.745, 0.9624], ["O", 0.5052, 0.025, 0.6417], ["O", 0.3466, 0.5623, 0.7766], ["O", 0.8622, 0.8207, 0.8096], ["Dy", 0.2208, 0.6197, 0.7427], ["O", 0.4614, 0.3224, 0.871], ["Dy", 0.5925, 0.9935, 0.8726], ["N", 0.6682, 0.3851, 0.7202], ["O", 0.6975, 0.6064, 0.6831], ["O", 0.7182, 0.8644, 0.8581], ["O", 0.5255, 0.0725, 0.9611], ["Si", 0.9973, 0.6992, 0.7314], ["O", 0.3818, 0.2195, 0.7412], ["Dy", 0.032, 0.8103, 0.7879], ["O", 0.0045, 0.4237, 0.644], ["Si", 0.0944, 0.2179, 0.9013], ["Si", 0.8029, 0.4005, 0.743], ["O", 0.4814, 0.0226, 0.7445], ["O", 0.9649, 0.1451, 0.7422], ["O", 0.4556, 0.1658, 0.8023], ["Si", 0.2386, 0.8515, 0.8859], ["O", 0.6887, 0.7856, 0.6483], ["O", 0.1169, 0.0547, 0.691], ["O", 0.1819, 0.0386, 0.777], ["Dy", 0.802, 0.9898, 0.9332], ["O", 0.2615, 0.4926, 0.8328], ["O", 0.2983, 0.6122, 0.6433], ["Si", 0.606, 0.4426, 0.8822], ["O", 0.7944, 0.1597, 0.9615], ["O", 0.1546, 0.7838, 0.7475], ["O", 0.3975, 0.8278, 0.6778], ["Si", 0.5024, 0.3625, 0.7288], ["O", 0.7716, 0.7808, 0.9119], ["Dy", 0.0126, 0.9914, 0.8553], ["O", 0.1756, 0.3357, 0.9623], ["O", 0.9631, 0.6044, 0.8108], ["Si", 0.3113, 0.3196, 0.9483], ["O", 0.8091, 0.6274, 0.9592], ["Si", 0.5577, 0.9257, 0.7377], ["Si", 0.8495, 0.1572, 0.7226], ["Dy", 0.983, 0.5475, 0.6784], ["O", 0.5698, 0.5871, 0.8045], ["O", 0.5983, 0.8855, 0.9096], ["O", 0.6299, 0.9361, 0.77], ["O", 0.3204, 0.1928, 0.9622], ["Si", 0.1303, 0.4303, 0.9382], ["O", 0.8292, 0.1615, 0.8669], ["Si", 0.2919, 0.0727, 0.8048], ["O", 0.1083, 0.2573, 0.6508], ["O", 0.9632, 0.1362, 0.8182], ["N", 0.9554, 0.5302, 0.7287], ["O", 0.2918, 0.1716, 0.6442], ["Dy", 0.6187, 0.1452, 0.7813], ["O", 0.4748, 0.3786, 0.6943], ["Dy", 0.3153, 0.3343, 0.8437], ["O", 0.1981, 0.7444, 0.9142], ["Si", 0.2256, 0.5333, 0.8027], ["O", 0.2548, 0.911, 0.8132], ["O", 0.2766, 0.54, 0.9234], ["O", 0.4028, 0.0544, 0.687], ["Si", 0.7616, 0.4934, 0.938], ["O", 0.3967, 0.972, 0.8842], ["O", 0.5129, 0.4846, 0.7506], ["Dy", 0.7643, 0.5906, 0.8257], ["O", 0.4481, 0.4716, 0.9582], ["Dy", 0.4922, 0.6915, 0.9326], ["O", 0.1331, 0.7983, 0.9621], ["O", 0.4705, 0.6409, 0.6855], ["Dy", 0.0948, 0.2003, 0.7785], ["N", 0.6922, 0.0126, 0.7129], ["O", 0.6528, 0.8238, 0.9628], ["O", 0.4291, 0.7696, 0.7333], ["Dy", 0.9908, 0.8304, 0.9277], ["O", 0.2102, 0.75, 0.8574], ["N", 0.6913, 0.3593, 0.6575], ["Si", 0.3406, 0.6624, 0.676], ["O", 0.1987, 0.583, 0.6954], ["O", 0.9009, 0.3506, 0.8294], ["Dy", 0.6609, 0.8464, 0.8089], ["Dy", 0.8744, 0.3663, 0.8865], ["O", 0.4679, 0.8571, 0.8329], ["O", 0.2469, 0.6909, 0.8025], ["Si", 0.9331, 0.449, 0.7987], ["Si", 0.4463, 0.4902, 0.7813], ["O", 0.9909, 0.0455, 0.904], ["O", 0.8259, 0.1507, 0.6431], ["N", 0.7789, 0.3969, 0.7803], ["N", 0.0824, 0.5284, 0.9589], ["O", 0.8897, 0.5269, 0.9174], ["Si", 0.6368, 0.4278, 0.6838], ["O", 0.6264, 0.4519, 0.9173], ["O", 0.2524, 0.2758, 0.9158], ["O", 0.2099, 0.1072, 0.8299], ["O", 0.0299, 0.7582, 0.6984], ["O", 0.3262, 0.3384, 0.7937], ["Si", 0.8587, 0.184, 0.8325], ["Si", 0.3047, 0.8058, 0.8283], ["Si", 0.5832, 0.6345, 0.6645], ["O", 0.791, 0.2436, 0.7431], ["O", 0.9156, 0.6775, 0.6452], ["O", 0.734, 0.4447, 0.8641], ["Si", 0.7391, 0.7521, 0.8775], ["Dy", 0.6575, 0.1436, 0.6779], ["O", 0.5092, 0.506, 0.6429], ["O", 0.2179, 0.861, 0.6456], ["O", 0.1222, 0.226, 0.867]]}, "structure_after_r2scan": {"lattice_angstrom": [[9.567, 5.524, 0.0], [-9.567, 5.524, 0.0], [0.0, 0.0, 46.276]], "sites_fractional": [["Ga", 0.0019, 0.4898, 0.6061], ["Ga", 0.1702, 0.8347, 0.6072], ["Ga", 0.0009, 0.9967, 0.6024], ["Ga", 0.1667, 0.327, 0.6044], ["Ga", 0.3322, 0.6613, 0.6063], ["Ga", 0.3325, 0.1659, 0.6063], ["Ga", 0.503, 0.4981, 0.6047], ["Ga", 0.672, 0.8244, 0.6075], ["Ga", 0.5028, 0.9996, 0.6037], ["Ga", 0.6701, 0.3408, 0.6146], ["Ga", 0.8472, 0.6631, 0.6077], ["Ga", 0.8288, 0.1594, 0.6038], ["N", 0.1651, 0.6636, 0.5933], ["N", 0.3356, 0.001, 0.5917], ["N", 0.167, 0.165, 0.5906], ["N", 0.3319, 0.4945, 0.5922], ["N", 0.5041, 0.828, 0.5936], ["N", 0.5043, 0.3304, 0.5941], ["N", 0.6765, 0.6628, 0.5923], ["N", 0.8303, 0.993, 0.592], ["N", 0.6677, 0.1723, 0.5934], ["N", 0.835, 0.4914, 0.5939], ["N", 0.0054, 0.8322, 0.5914], ["N", 0.001, 0.3248, 0.5912], ["Ga", 0.166, 0.6667, 0.5508], ["Ga", 0.3328, 0.0002, 0.5501], ["Ga", 0.1674, 0.167, 0.5492], ["Ga", 0.3331, 0.4992, 0.55], ["Ga", 0.501, 0.8322, 0.5507], ["Ga", 0.5019, 0.3324, 0.5514], ["Ga", 0.669, 0.6667, 0.5505], ["Ga", 0.8321, 0.9985, 0.5498], ["Ga", 0.6667, 0.1697, 0.551], ["Ga", 0.8321, 0.4977, 0.5515], ["Ga", 0.0005, 0.8319, 0.5499], ["Ga", 0.0005, 0.3327, 0.5495], ["N", 0.0, 0.5, 0.5364], ["N", 0.1667, 0.8333, 0.5364], ["N", 0.0, 0.0, 0.5364], ["N", 0.1667, 0.3333, 0.5364], ["N", 0.3333, 0.6667, 0.5364], ["N", 0.3333, 0.1667, 0.5364], ["N", 0.5, 0.5, 0.5364], ["N", 0.6667, 0.8333, 0.5364], ["N", 0.5, 0.0, 0.5364], ["N", 0.6667, 0.3333, 0.5364], ["N", 0.8333, 0.6667, 0.5364], ["N", 0.8333, 0.1667, 0.5364], ["Ga", 0.0, 0.5, 0.4941], ["Ga", 0.1667, 0.8333, 0.4941], ["Ga", 0.0, 0.0, 0.4941], ["Ga", 0.1667, 0.3333, 0.4941], ["Ga", 0.3333, 0.6667, 0.4941], ["Ga", 0.3333, 0.1667, 0.4941], ["Ga", 0.5, 0.5, 0.4941], ["Ga", 0.6667, 0.8333, 0.4941], ["Ga", 0.5, 0.0, 0.4941], ["Ga", 0.6667, 0.3333, 0.4941], ["Ga", 0.8333, 0.6667, 0.4941], ["Ga", 0.8333, 0.1667, 0.4941], ["N", 0.1667, 0.6667, 0.4802], ["N", 0.3333, 1.0, 0.4802], ["N", 0.1667, 0.1667, 0.4802], ["N", 0.3333, 0.5, 0.4802], ["N", 0.5, 0.8333, 0.4802], ["N", 0.5, 0.3333, 0.4802], ["N", 0.6667, 0.6667, 0.4802], ["N", 0.8333, 1.0, 0.4802], ["N", 0.6667, 0.1667, 0.4802], ["N", 0.8333, 0.5, 0.4802], ["N", 0.0, 0.8333, 0.4802], ["N", 1.0, 0.3333, 0.4802], ["Ga", 0.1667, 0.6667, 0.4379], ["Ga", 0.3333, 1.0, 0.4379], ["Ga", 0.1667, 0.1667, 0.4379], ["Ga", 0.3333, 0.5, 0.4379], ["Ga", 0.5, 0.8333, 0.4379], ["Ga", 0.5, 0.3333, 0.4379], ["Ga", 0.6667, 0.6667, 0.4379], ["Ga", 0.8333, 1.0, 0.4379], ["Ga", 0.6667, 0.1667, 0.4379], ["Ga", 0.8333, 0.5, 0.4379], ["Ga", 0.0, 0.8333, 0.4379], ["Ga", 1.0, 0.3333, 0.4379], ["N", 0.0, 0.5, 0.4241], ["N", 0.1667, 0.8333, 0.4241], ["N", 0.0, 0.0, 0.4241], ["N", 0.1667, 0.3333, 0.4241], ["N", 0.3333, 0.6667, 0.4241], ["N", 0.3333, 0.1667, 0.4241], ["N", 0.5, 0.5, 0.4241], ["N", 0.6667, 0.8333, 0.4241], ["N", 0.5, 0.0, 0.4241], ["N", 0.6667, 0.3333, 0.4241], ["N", 0.8333, 0.6667, 0.4241], ["N", 0.8333, 0.1667, 0.4241], ["Ga", 0.0, 0.5, 0.3818], ["Ga", 0.1667, 0.8333, 0.3818], ["Ga", 0.0, 0.0, 0.3818], ["Ga", 0.1667, 0.3333, 0.3818], ["Ga", 0.3333, 0.6667, 0.3818], ["Ga", 0.3333, 0.1667, 0.3818], ["Ga", 0.5, 0.5, 0.3818], ["Ga", 0.6667, 0.8333, 0.3818], ["Ga", 0.5, 0.0, 0.3818], ["Ga", 0.6667, 0.3333, 0.3818], ["Ga", 0.8333, 0.6667, 0.3818], ["Ga", 0.8333, 0.1667, 0.3818], ["N", 0.1667, 0.6667, 0.368], ["N", 0.3333, 1.0, 0.368], ["N", 0.1667, 0.1667, 0.368], ["N", 0.3333, 0.5, 0.368], ["N", 0.5, 0.8333, 0.368], ["N", 0.5, 0.3333, 0.368], ["N", 0.6667, 0.6667, 0.368], ["N", 0.8333, 1.0, 0.368], ["N", 0.6667, 0.1667, 0.368], ["N", 0.8333, 0.5, 0.368], ["N", 0.0, 0.8333, 0.368], ["N", 1.0, 0.3333, 0.368], ["H", 0.3333, 1.0, 0.3459], ["H", 0.1667, 0.1667, 0.3459], ["H", 0.3333, 0.5, 0.3459], ["H", 0.5, 0.8333, 0.3459], ["H", 0.6667, 0.6667, 0.3459], ["H", 0.6667, 0.1667, 0.3459], ["H", 0.8333, 0.5, 0.3459], ["H", 0.0, 0.8333, 0.3459], ["H", 1.0, 0.3333, 0.3459], ["Ga", 0.0092, 0.5061, 0.9976], ["Ga", 0.1599, 0.8345, 0.0016], ["Ga", 0.994, 0.9985, 0.9983], ["Ga", 0.1634, 0.3353, 0.003], ["Ga", 0.3336, 0.6804, 0.0009], ["Ga", 0.331, 0.1689, 0.0002], ["Ga", 0.4938, 0.5008, 0.9985], ["Ga", 0.6647, 0.8357, 0.001], ["Ga", 0.4992, 0.007, 0.9983], ["Ga", 0.6696, 0.3392, 0.002], ["Ga", 0.8294, 0.6655, 0.9992], ["Ga", 0.8269, 0.1679, 0.0014], ["N", 0.1657, 0.6716, 0.0153], ["N", 0.3302, 0.002, 0.013], ["N", 0.1616, 0.1659, 0.0141], ["N", 0.332, 0.5081, 0.0135], ["N", 0.5012, 0.8431, 0.0144], ["N", 0.5008, 0.3381, 0.0132], ["N", 0.6621, 0.6641, 0.0131], ["N", 0.8319, 0.0039, 0.014], ["N", 0.6639, 0.1716, 0.0151], ["N", 0.8396, 0.504, 0.0131], ["N", 0.9927, 0.8329, 0.0139], ["N", 0.996, 0.335, 0.0135], ["Ga", 0.1663, 0.6668, 0.0565], ["Ga", 0.3335, 0.0001, 0.0556], ["Ga", 0.1652, 0.1653, 0.0561], ["Ga", 0.3342, 0.5021, 0.056], ["Ga", 0.5003, 0.8352, 0.0561], ["Ga", 0.5001, 0.3343, 0.0559], ["Ga", 0.6661, 0.6659, 0.0556], ["Ga", 0.8338, 0.0006, 0.0559], ["Ga", 0.6659, 0.1666, 0.0566], ["Ga", 0.8355, 0.5013, 0.0556], ["Ga", 0.9986, 0.8332, 0.0559], ["Ga", 0.9989, 0.334, 0.056], ["N", 0.0, 0.5, 0.07], ["N", 0.1667, 0.8333, 0.07], ["N", 0.0, 0.0, 0.07], ["N", 0.1667, 0.3333, 0.07], ["N", 0.3333, 0.6667, 0.07], ["N", 0.3333, 0.1667, 0.07], ["N", 0.5, 0.5, 0.07], ["N", 0.6667, 0.8333, 0.07], ["N", 0.5, 0.0, 0.07], ["N", 0.6667, 0.3333, 0.07], ["N", 0.8333, 0.6667, 0.07], ["N", 0.8333, 0.1667, 0.07], ["Ga", 0.0, 0.5, 0.1122], ["Ga", 0.1667, 0.8333, 0.1122], ["Ga", 0.0, 0.0, 0.1122], ["Ga", 0.1667, 0.3333, 0.1122], ["Ga", 0.3333, 0.6667, 0.1122], ["Ga", 0.3333, 0.1667, 0.1122], ["Ga", 0.5, 0.5, 0.1122], ["Ga", 0.6667, 0.8333, 0.1122], ["Ga", 0.5, 0.0, 0.1122], ["Ga", 0.6667, 0.3333, 0.1122], ["Ga", 0.8333, 0.6667, 0.1122], ["Ga", 0.8333, 0.1667, 0.1122], ["N", 0.1667, 0.6667, 0.1261], ["N", 0.3333, 1.0, 0.1261], ["N", 0.1667, 0.1667, 0.1261], ["N", 0.3333, 0.5, 0.1261], ["N", 0.5, 0.8333, 0.1261], ["N", 0.5, 0.3333, 0.1261], ["N", 0.6667, 0.6667, 0.1261], ["N", 0.8333, 1.0, 0.1261], ["N", 0.6667, 0.1667, 0.1261], ["N", 0.8333, 0.5, 0.1261], ["N", 0.0, 0.8333, 0.1261], ["N", 1.0, 0.3333, 0.1261], ["Ga", 0.1667, 0.6667, 0.1684], ["Ga", 0.3333, 1.0, 0.1684], ["Ga", 0.1667, 0.1667, 0.1684], ["Ga", 0.3333, 0.5, 0.1684], ["Ga", 0.5, 0.8333, 0.1684], ["Ga", 0.5, 0.3333, 0.1684], ["Ga", 0.6667, 0.6667, 0.1684], ["Ga", 0.8333, 1.0, 0.1684], ["Ga", 0.6667, 0.1667, 0.1684], ["Ga", 0.8333, 0.5, 0.1684], ["Ga", 0.0, 0.8333, 0.1684], ["Ga", 1.0, 0.3333, 0.1684], ["N", 0.0, 0.5, 0.1822], ["N", 0.1667, 0.8333, 0.1822], ["N", 0.0, 0.0, 0.1822], ["N", 0.1667, 0.3333, 0.1822], ["N", 0.3333, 0.6667, 0.1822], ["N", 0.3333, 0.1667, 0.1822], ["N", 0.5, 0.5, 0.1822], ["N", 0.6667, 0.8333, 0.1822], ["N", 0.5, 0.0, 0.1822], ["N", 0.6667, 0.3333, 0.1822], ["N", 0.8333, 0.6667, 0.1822], ["N", 0.8333, 0.1667, 0.1822], ["Ga", 0.0, 0.5, 0.2245], ["Ga", 0.1667, 0.8333, 0.2245], ["Ga", 0.0, 0.0, 0.2245], ["Ga", 0.1667, 0.3333, 0.2245], ["Ga", 0.3333, 0.6667, 0.2245], ["Ga", 0.3333, 0.1667, 0.2245], ["Ga", 0.5, 0.5, 0.2245], ["Ga", 0.6667, 0.8333, 0.2245], ["Ga", 0.5, 0.0, 0.2245], ["Ga", 0.6667, 0.3333, 0.2245], ["Ga", 0.8333, 0.6667, 0.2245], ["Ga", 0.8333, 0.1667, 0.2245], ["N", 0.1667, 0.6667, 0.2383], ["N", 0.3333, 1.0, 0.2383], ["N", 0.1667, 0.1667, 0.2383], ["N", 0.3333, 0.5, 0.2383], ["N", 0.5, 0.8333, 0.2383], ["N", 0.5, 0.3333, 0.2383], ["N", 0.6667, 0.6667, 0.2383], ["N", 0.8333, 1.0, 0.2383], ["N", 0.6667, 0.1667, 0.2383], ["N", 0.8333, 0.5, 0.2383], ["N", 0.0, 0.8333, 0.2383], ["N", 1.0, 0.3333, 0.2383], ["H", 0.3333, 1.0, 0.2604], ["H", 0.1667, 0.1667, 0.2604], ["H", 0.3333, 0.5, 0.2604], ["H", 0.5, 0.8333, 0.2604], ["H", 0.6667, 0.6667, 0.2604], ["H", 0.6667, 0.1667, 0.2604], ["H", 0.8333, 0.5, 0.2604], ["H", 0.0, 0.8333, 0.2604], ["H", 1.0, 0.3333, 0.2604], ["Si", 0.9657, 0.2747, 0.6603], ["N", 0.9093, 0.2828, 0.6932], ["O", 0.7037, 0.35, 0.9594], ["O", 0.9114, 0.7541, 0.7496], ["Si", 0.3607, 0.9432, 0.6635], ["O", 0.606, 0.5997, 0.8733], ["O", 0.7026, 0.0906, 0.8202], ["O", 0.6926, 0.2033, 0.9123], ["O", 0.9626, 0.9656, 0.9597], ["O", 0.1287, 0.9164, 0.8875], ["Si", 0.6685, 0.1882, 0.9466], ["Dy", 0.9159, 0.8258, 0.673], ["N", 0.0736, 0.4437, 0.7858], ["N", 0.0166, 0.3111, 0.9148], ["Si", 0.1905, 0.7038, 0.9475], ["O", 0.873, 0.7566, 0.8643], ["Dy", 0.2941, 0.0286, 0.7267], ["O", 0.0144, 0.9994, 0.6421], ["Si", 0.1478, 0.1276, 0.6602], ["O", 0.3454, 0.7487, 0.9623], ["O", 0.5036, 0.0051, 0.6434], ["O", 0.3481, 0.5718, 0.778], ["O", 0.8693, 0.8314, 0.8106], ["Dy", 0.2281, 0.6318, 0.7444], ["O", 0.4601, 0.3311, 0.8716], ["Dy", 0.5928, 0.9992, 0.8721], ["N", 0.6778, 0.404, 0.7208], ["O", 0.6995, 0.615, 0.6821], ["O", 0.7214, 0.8719, 0.8582], ["O", 0.5235, 0.075, 0.9609], ["Si", 0.0048, 0.7075, 0.7319], ["O", 0.3961, 0.2318, 0.7425], ["Dy", 0.037, 0.8217, 0.788], ["O", 0.0059, 0.4258, 0.6443], ["Si", 0.0919, 0.2215, 0.9012], ["Si", 0.8071, 0.4126, 0.7449], ["O", 0.4845, 0.0306, 0.7453], ["O", 0.9698, 0.163, 0.742], ["O", 0.4577, 0.1797, 0.8033], ["Si", 0.24, 0.8609, 0.886], ["O", 0.6966, 0.7948, 0.6474], ["O", 0.1254, 0.0555, 0.6913], ["O", 0.1854, 0.051, 0.777], ["Dy", 0.801, 0.9949, 0.9326], ["O", 0.2641, 0.5043, 0.8342], ["O", 0.2989, 0.6303, 0.6443], ["Si", 0.6056, 0.4506, 0.8823], ["O", 0.7915, 0.1622, 0.9613], ["O", 0.1634, 0.7981, 0.747], ["O", 0.3611, 0.8236, 0.6833], ["Si", 0.5106, 0.3768, 0.7298], ["O", 0.7711, 0.7871, 0.9124], ["Dy", 0.0101, 0.9963, 0.8549], ["O", 0.1742, 0.3397, 0.9622], ["O", 0.9663, 0.6142, 0.8114], ["Si", 0.3098, 0.3243, 0.948], ["O", 0.8081, 0.6301, 0.9593], ["Si", 0.5639, 0.9363, 0.7388], ["Si", 0.85, 0.1712, 0.7232], ["Dy", 0.9829, 0.5349, 0.6817], ["O", 0.574, 0.5989, 0.8051], ["O", 0.598, 0.8907, 0.9091], ["O", 0.6384, 0.9518, 0.771], ["O", 0.3196, 0.198, 0.962], ["Si", 0.1273, 0.4338, 0.9381], ["O", 0.8305, 0.1651, 0.8677], ["Si", 0.294, 0.0847, 0.805], ["O", 0.1048, 0.2564, 0.6527], ["O", 0.9587, 0.1409, 0.8181], ["N", 0.9648, 0.5386, 0.7321], ["O", 0.2943, 0.1828, 0.6441], ["Dy", 0.6185, 0.1548, 0.7825], ["O", 0.479, 0.3898, 0.6954], ["Dy", 0.3131, 0.3408, 0.8443], ["O", 0.1967, 0.7513, 0.914], ["Si", 0.2258, 0.542, 0.804], ["O", 0.2613, 0.9234, 0.8127], ["O", 0.2723, 0.5455, 0.9232], ["O", 0.4119, 0.0699, 0.6864], ["Si", 0.7613, 0.4968, 0.9381], ["O", 0.3989, 0.9793, 0.8849], ["O", 0.5147, 0.4969, 0.7513], ["Dy", 0.7686, 0.6012, 0.8262], ["O", 0.4461, 0.4765, 0.9581], ["Dy", 0.4895, 0.6985, 0.9321], ["O", 0.1306, 0.802, 0.9619], ["O", 0.481, 0.6667, 0.685], ["Dy", 0.0945, 0.2126, 0.7793], ["N", 0.6949, 0.0257, 0.7134], ["O", 0.6503, 0.8283, 0.9625], ["O", 0.4386, 0.7784, 0.735], ["Dy", 0.9912, 0.8382, 0.9267], ["O", 0.2116, 0.7611, 0.8572], ["N", 0.6878, 0.3633, 0.6577], ["Si", 0.3377, 0.6684, 0.6777], ["O", 0.2009, 0.5707, 0.6975], ["O", 0.9001, 0.3574, 0.8307], ["Dy", 0.6643, 0.8559, 0.8092], ["Dy", 0.8731, 0.3696, 0.8865], ["O", 0.4688, 0.8631, 0.833], ["O", 0.2469, 0.6998, 0.8025], ["Si", 0.9338, 0.4569, 0.8001], ["Si", 0.4488, 0.501, 0.7823], ["O", 0.9901, 0.0492, 0.904], ["O", 0.8244, 0.1546, 0.6438], ["N", 0.7791, 0.4061, 0.7819], ["N", 0.0809, 0.5325, 0.959], ["O", 0.8892, 0.5283, 0.9177], ["Si", 0.6396, 0.4373, 0.6843], ["O", 0.6269, 0.4578, 0.9175], ["O", 0.2506, 0.2808, 0.9156], ["O", 0.2087, 0.1146, 0.83], ["O", 0.0283, 0.7498, 0.698], ["O", 0.3284, 0.3488, 0.7945], ["Si", 0.8574, 0.1903, 0.8333], ["Si", 0.3067, 0.8158, 0.8281], ["Si", 0.5868, 0.6476, 0.6642], ["O", 0.7911, 0.2546, 0.7441], ["O", 0.9199, 0.6768, 0.6442], ["O", 0.7337, 0.4531, 0.8643], ["Si", 0.7398, 0.7593, 0.878], ["Dy", 0.6541, 0.1481, 0.6778], ["O", 0.5041, 0.5182, 0.6431], ["O", 0.2177, 0.8815, 0.6456], ["O", 0.1183, 0.2306, 0.867]]}, "definitions": "The barrier for holes is the channel's valence edge less the insulator's, and that for electrons is the insulator's conduction edge less the channel's. By our own rule, the glass's valence edge passes over one filled level for every 20 anions, which in oxides usually puts it 0.2 to 0.7 eV under the highest, and with nitrogen can put it further. Its conduction edge passes over up to as many empty levels that are spread over fewer than ten atoms.", "run_times": ["r²SCAN and HSE06 on the channel's crystal in our DFT code (4 atoms): 11 s on 16 vCPUs (Intel Xeon).", "melt, quench and vibrations of the glass with PET-MAD, 6 runs (109 atoms): 2,090 to 2,168 s each on 4 vCPUs (AMD EPYC).", "r²SCAN relaxation of the glass in our DFT code, 6 runs (109 atoms): 207 to 809 s each on 16 vCPUs (AMD EPYC, Intel Xeon).", "levels of the glass in our DFT code, once with HSE06 and twice with dielectric-dependent PBE0, 6 runs (109 atoms): 209 to 1,021 s each on 16 vCPUs (AMD EPYC, Intel Xeon).", "melt and quench of the insulator on the channel with PET-MAD, 10 runs (293 atoms): 909 to 2,349 s each on 16 vCPUs (AMD EPYC, Intel Xeon).", "r²SCAN relaxation of the stack in our DFT code, 10 runs (383 atoms): 430 to 835 s each on 16 vCPUs (AMD EPYC, Intel Xeon)."]}